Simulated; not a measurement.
{"formula": "TiCrRhAl", "space_group": "F-43m", "property": "relaxed structure and formation energy", "method": {"name": "r²SCAN", "program": "dft", "known_error": "On magnetic metals in our tests, it missed measured formation enthalpies by 0.08 eV per atom and volumes by 2% on average. Its competing phases and elements may have used any of our builds. Put on one zero, their energies agreed within 0.13 meV per atom in nine of ten, but about one magnetic run in fifty ended in another state."}, "notes": ["A learned potential took the relaxation's first steps, and DFT finished it. No distortion of lower symmetry was looked for, except any that an order of spins or orbitals brings, so the crystal may be unstable against one.", "The hull is built from a list of measured and predicted phases of these elements, in the same method. Most of those were relaxed by a learned potential and then loosely by DFT, which in a few left the potential's cell as it was.", "In our tests the cohesive energies of 22 transition metals missed by 0.4 eV per atom on average, and a compound carries its elements' errors in proportion.", "The states at the Fermi level are averaged over about 0.1 eV.", "Our list of phases has no other structure of this formula, so none was compared.", "r²SCAN puts the magnetic metals Cr, Fe and Co too low in energy beside many of their compounds, so one that has been made can seem unstable, most of all where that element is among its competing phases. In our tests, the formation energies of CoSb, Co₂P, Zr₂Co, HfCo₂, FeGe, FeSi and Cr₃Si lay about 0.1 to 0.2 eV per atom above measured ones, but those of Pt's alloys with Cr or Fe (CrPt₃, FePt, FePt₃ and Fe₃Pt) lay about as far below.", "r²SCAN can give a metal moments that are too large, or that the real one lacks, and can choose the wrong order."], "caution": "Some of these results are doubtful; see the notes after them.", "structure": {"cell": {"a": 6.079}, "sites": [["Ti", "4a", 0, 0, 0], ["Cr", "4c", 0.25, 0.25, 0.25], ["Rh", "4d", 0.75, 0.75, 0.75], ["Al", "4b", 0.5, 0.5, 0.5]], "relaxed_in": "r²SCAN", "before_relaxation": {"source": "a calculated one from the Open Quantum Materials Database", "space_group": "F-43m", "cell": {"a": 6.084}, "sites": [["Ti", "4a", 0, 0, 0], ["Cr", "4c", 0.25, 0.25, 0.25], ["Rh", "4d", 0.75, 0.75, 0.75], ["Al", "4b", 0.5, 0.5, 0.5]]}}, "values": {"formation_energy_eV_per_atom": -0.593, "energy_above_hull_meV_per_atom": 80, "cohesive_energy_eV_per_atom": 4.89, "band_gap_eV": 0.0, "states_at_fermi_level_per_eV_per_atom": 0.79, "unenhanced_sommerfeld_coefficient_mJ_per_K2_per_mol_of_atoms": 1.87, "density_g_per_cm3": 6.79, "volume_Å3_per_atom": 14.04, "magnetic_order": "ferromagnetic", "kind_of_order_is_decided_in_this_method": false, "net_moment_μB_per_formula_unit": 2.01, "dimensions_of_bonding": 3, "is_polar": false, "nearest_neighbours_Å": {"Cr–Al": 2.63, "Ti–Cr": 2.63, "Ti–Rh": 2.63}, "neighbours": {"Ti": "4 Cr at 2.63 Å, 4 Rh at 2.63 Å and 6 Al at 3.04 Å", "Cr": "4 Al at 2.63 Å, 4 Ti at 2.63 Å and 6 Rh at 3.04 Å", "Rh": "4 Ti at 2.63 Å, 4 Al at 2.63 Å and 6 Cr at 3.04 Å", "Al": "4 Cr at 2.63 Å, 4 Rh at 2.63 Å and 6 Ti at 3.04 Å"}, "lowest_mixture_of_other_formulas": [{"formula": "Ti13Rh8Al9", "space_group": "R3m", "share_of_atoms": 0.536, "formation_energy_eV_per_atom": -0.801, "structure_is_by_analogy": true}, {"formula": "Cr", "share_of_atoms": 0.25}, {"formula": "RhAl", "space_group": "Pm-3m", "share_of_atoms": 0.143, "formation_energy_eV_per_atom": -1.167, "structure_is_from": "the Materials Project"}, {"formula": "Rh2TiAl", "space_group": "I4/mmm", "share_of_atoms": 0.071, "formation_energy_eV_per_atom": -1.077, "structure_is_from": "OQMD"}], "energy_above_that_mixture_meV_per_atom": 80}, "notes_on_the_results": {"notes": ["The formation energy is relative to ω-Ti (lower in r²SCAN than its usual form), antiferromagnetic bcc Cr, fcc Rh and fcc Al.", "The magnetic order is undecided, since the lowest states are too close to rank with confidence.", "A distortion to a lower symmetry shifts atoms by up to 0.06 Å, which is averaged out in the structure that is given."]}, "run_times": {"relaxation_and_ground_state": ["The learned potential PET-OMat, first guess at the structure, which DFT may not use (4 atoms): 9 s on 4 vCPUs (AMD EPYC).", "r²SCAN single point, 2 runs (4 atoms, spin-polarised): 7 s (8×8×8 k-mesh, light settings) and 12 s (6×6×6 k-mesh) on 4 vCPUs.", "r²SCAN relaxation (4 atoms, 9×9×9 k-mesh, spin-polarised, 21 steps): 46 s on 4 vCPUs (AMD EPYC).", "r²SCAN relaxation, 5 runs (spin-polarised): from 13 s (4 atoms, 16×16×16 k-mesh, 4 steps) to 69 s (16 atoms, 196 k-points, 12 steps) on 16 vCPUs, summing to 2.6 min.", "r²SCAN single point, 7 runs (light settings): from 4 s (4 atoms, 8×8×8 k-mesh) to 29 s (16 atoms, 128 k-points, spin-polarised) on 4 vCPUs, summing to 2.0 min.", "r²SCAN single point, 4 runs (spin-polarised): from 9 s (8 atoms, 864 k-points) to 32 s (16 atoms, 1,024 k-points) on 16 vCPUs (AMD EPYC), summing to 77 s.", "r²SCAN single point with band energies, 3 runs (8 atoms, 864 k-points, spin-polarised): from 16 s (bands at 3 k-points) to 22 s (bands at 213 k-points) on 16 vCPUs (AMD EPYC), summing to 55 s.", "Together these used 91 vCPU-minutes."]}}